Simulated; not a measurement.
{"formula": "Na2SbBr5", "space_group": "C2", "property": "Bader charges", "method": {"name": "r²SCAN+rVV10, with Bader's analysis of the density", "program": "our DFT code", "known_error": "In our tests on over 100 crystals, our DFT code's and VASP's mean charges of an element differed by 0.01 e in the median, and by about 0.3 e at most, in perchlorates, where our DFT code's match a calculation with all the electrons."}, "notes": ["Sites are numbered by element in the order of the structure's list, and are given only where an element's atoms differ by 0.05 e or more.", "A Bader charge is not an oxidation state: in a salt it's usually smaller, and in an alloy it also counts how the atoms share the space.", "Our own script averages the atoms' charges, and gives any maximum of the density on a bond between two like atoms of a non-metal or metalloid to those atoms.", "The values leave out spin–orbit coupling.", "The remaining notes are on the crystal's structure and ground state.", "The gap of a halide in r²SCAN+rVV10 is typically 25 to 35% too narrow, by our tests."], "structure": {"cell": {"a": 13.133, "b": 5.863, "c": 9.066, "beta": 134.36}, "sites": [["Na", "4c", 0.1904, 0, 0.7846], ["Sb", "2a", 0, 0.0008, 0], ["Br", "2a", 0, 0.4519, 0], ["Br", "4c", 0.0921, 0.9968, 0.3819], ["Br", "4c", 0.2161, 0.5007, 0.8101]], "relaxed_in": "r²SCAN+rVV10", "starting_structure": "a calculated one from the Alexandria database"}, "values": {"mean_charges_e": {"Na": 0.87, "Sb": 1.43, "Br": -0.63}, "charges_of_unlike_sites_e": {"Br1": -0.56, "Br2": -0.65, "Br3": -0.66}, "mean_basin_volumes_Å3": {"Na": 9.5, "Sb": 21.0, "Br": 41.2}}, "ground_state": {"method": "r²SCAN+rVV10", "program": "our DFT code", "energy_above_hull_meV_per_atom": 50, "magnetic_order": "none"}, "run_times": {"this_property": ["Our DFT code, r²SCAN+rVV10 single point with Bader charges (8 atoms, 160 k-points): 47 s on 4 vCPUs (Intel Xeon)."]}}